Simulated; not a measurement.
{"formula": "Ba2CuTeO6", "space_group": "C2/m", "property": "relaxed structure and ground state", "method": {"name": "vdW-DF2", "program": "VASP 6.6.1", "in_general": "The crystal is relaxed with density functional theory in VASP, a plane-wave PAW code, using vdW-DF2, a nonlocal van der Waals functional, with spin. DFT starts from a learned potential's guess (PET-MAD or PET-OMat) where that lies near the starting structure, and from the starting structure too where the guess goes far. A few collinear magnetic orders are tried wherever a moment survives, and the relaxation keeps the starting symmetry unless such an order lowers it. All this is at 0 K, for perfectly ordered crystals, without zero-point energy, spin–orbit coupling or a Hubbard U. VASP gives the energies, forces and stresses, and our own optimiser moves the atoms and the cell, with the stress corrected for the finite cutoff."}, "structure": {"cell": {"a": 10.975, "b": 5.826, "c": 10.379, "beta": 105.15}, "sites": [["Ba", "4i", 0.1367, 0, 0.3982], ["Ba", "4i", 0.2785, 0, 0.8483], ["Cu", "4i", 0.4163, 0, 0.2096], ["Te", "2a", 0, 0, 0], ["Te", "2d", 0, 0.5, 0.5], ["O", "4i", 0.149, 0, 0.1531], ["O", "4i", 0.3598, 0, 0.5901], ["O", "8j", 0.0915, 0.2466, 0.9219], ["O", "8j", 0.0893, 0.2688, 0.6338]], "relaxed_in": "vdW-DF2", "starting_structure": "a calculated one from the Open Quantum Materials Database", "before_relaxation": {"space_group": "C2/m", "cell": {"a": 10.242, "b": 5.714, "c": 10.159, "beta": 108.12}, "sites": [["Ba", "4i", 0.1287, 0, 0.3735], ["Ba", "4i", 0.2848, 0, 0.8555], ["Cu", "4i", 0.4066, 0, 0.2169], ["Te", "2a", 0, 0, 0], ["Te", "2d", 0, 0.5, 0.5], ["O", "4i", 0.1859, 0, 0.1251], ["O", "4i", 0.3626, 0, 0.5949], ["O", "8j", 0.0502, 0.2431, 0.8876], ["O", "8j", 0.1046, 0.2678, 0.6326]]}}, "values": {"volume_Å3_per_atom": 16.02, "density_g_per_cm3": 5.83, "formation_energy_eV_per_atom": -1.98, "band_gap_eV": 0.68, "least_direct_gap_eV": 0.76, "magnetic_order": "antiferromagnetic", "net_spin_moment_μB_per_formula_unit": 0.0, "largest_atomic_spin_moment_μB": 0.52}, "notes_on_the_results": {"notes": ["Relaxed Ba₂CuTeO₆: space group C2/m, 20 atoms in the primitive cell, 16.02 Å³ per atom, 5.83 g/cm³", "Neighbours: Ba1 has 8 O at 2.58 to 3.06 Å [2 more O at 3.39 Å]. Ba2 has 9 O at 2.77 to 3.05 Å [2 more O at 3.63 Å]. Cu has 6 O (4 at 2.00 to 2.12 and 2 at 2.77 to 2.84 Å). Te1 and Te2 have 6 O at 1.96 to 2.04 Å [TeO₆ octahedron, angles 85 to 95°]. O1 has 1 Te at 1.96 Å, 3 Ba (1 at 2.58 and 2 at 3.02 Å) and 1 Cu at 2.84 Å. O2 has 1 Te at 2.00 Å, 4 Ba (1 at 2.72, 2 at 2.92 and 1 at 3.04 Å) and 1 Cu at 2.77 Å. O3 has 1 Cu at 2.00 Å, 1 Te at 2.04 Å (Cu–O–Te 149°) and 2 Ba at 2.77 and 2.85 Å. O4 has 1 Te at 2.00 Å, 1 Cu at 2.12 Å (Te–O–Cu 90°) and 3 Ba (1 at 2.88, 1 at 3.05 and 1 at 3.06 Å). The shortest Cu–Te distance is 2.91 Å and Ba–Cu 3.55 Å.", "DFT ends in this structure both from the starting structure and from a learned potential's guess.", "Formation energy: −1.980 eV per atom, from bcc Ba (space group Im-3m), fcc Cu (space group Fm-3m), trigonal Te (space group P3_121) and O₂ molecules.", "Magnetism: antiferromagnetic, with no net moment. Spins are parallel out to 5.15 Å, and opposed in half of the Cu–Cu pairs at 5.70 Å and in all at 5.83 Å. The spins form (1 1 −1) layers 2.0 to 2.8 Å apart, two up and two down. The moments within atomic spheres, whose radii are about 0.4 of each atom's shortest bond and so grow with it, are Cu ±0.52, O3 ±0.07, O4 ±0.09 μB.", "This is the lowest state found from 18 collinear starts. On the structure relaxed from parallel spins, rougher runs with fewer k-points give the states these energies in meV per Cu, by the share of Cu–Cu pairs that are opposed: this order (none at 5.15 Å, half at 5.70 Å and all at 5.83 Å), −21; all at 5.15 Å, half at 5.70 Å and all at 5.83 Å, −19.0; all at 5.15 Å, half at 5.70 Å and 2/3 at 5.83 Å, −15.9; none at 5.15 Å, half at 5.70 Å and 2/3 at 5.83 Å, −13.1; parallel, 0. With the full k-points, and relaxed only where that promised a gain, this state lies 18.5 meV per Cu below parallel spins. Relaxing this order promised next to no gain, so its structure is the one to which the parallel start relaxed. The list leaves out further states, from −11.6 up.", "Band gap (vdW-DF2): 0.68 eV, indirect. The least direct gap is 0.76 eV. That is in the zone of the magnetic cell, which is twice as large as the crystal's primitive cell and folds its bands."]}, "run_times": {"this_calculation": ["VASP, vdW-DF2 single point, 28 runs: from 49 s (20 atoms, 30 k-points, light settings) to 16 min (40 atoms, 32 k-points, spin-polarised) on 32 vCPUs, summing to 2.3 h.", "The learned potential PET-OMat, finite-difference Hessian to precondition DFT's relaxation, 3 runs (20 atoms): 11 to 14 s each on 4 vCPUs (AMD EPYC), summing to 37 s.", "VASP, vdW-DF2 relaxation, 3 runs (20 atoms, spin-polarised): from 6.2 min (24 k-points, 3 steps) to 17 min (32 k-points, 8 steps) on 32 vCPUs (AMD EPYC), summing to 36 min.", "VASP, vdW-DF2 single point with band energies (40 atoms, 32 k-points, bands at 276 k-points, spin-polarised): 2.5 h on 32 vCPUs (AMD EPYC).", "Together these used 171 vCPU-hours."]}}